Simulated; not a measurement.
{"formula": "GdNi2", "space_group": "Fd-3m", "property": "Mössbauer parameters", "of": {"nucleus": "155Gd"}, "method": {"name": "r²SCAN", "program": "dft", "known_error": "In our tests its isomer shifts missed 17 measured ones by 0.02 mm/s on average, of a range of 0.7."}, "notes": ["The parameters are for atoms at rest. Velocities are for the γ ray of 86.5 keV.", "The isomer shift is against a source in SmPd₃, from the density at the nucleus by a straight line that is fitted to the measured shifts of 17 sites. Thirteen of those sites are in closely related silicides, and none is in an oxide.", "The remaining notes are on the crystal's structure and ground state.", "r²SCAN can choose the wrong magnetic order in a metal."], "values": {"sites": {"Gd": {"isomer_shift_mm_per_s": -0.02, "quadrupole_coupling_mm_per_s": 0}}}, "structure": {"origin_choice": 2, "cell": {"a": 7.146}, "sites": [["Gd", "8a", 0.125, 0.125, 0.125], ["Ni", "16d", 0.5, 0.5, 0.5]], "relaxed_in": "r²SCAN", "starting_structure": "a calculated one from the Materials Project"}, "ground_state": {"method": "r²SCAN", "program": "dft", "energy_above_hull_meV_per_atom": 0, "magnetic_order": "ferromagnetic"}, "notes_on_the_results": {"notes": ["No hyperfine field is given, since in our tests at Eu and Gd its contact part was 3 to 8 times the whole measured field."]}, "run_times": {"this_property": ["r²SCAN single point with electric field gradients (6 atoms, 16×16×16 k-mesh, spin-polarised): 20 s on 16 vCPUs (AMD EPYC).", "r²SCAN single point with electric field gradients (6 atoms, 13×13×13 k-mesh, spin-polarised): 87 s on 4 vCPUs (AMD EPYC).", "Together these used 11 vCPU-minutes."]}}